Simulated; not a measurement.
{"formula": "SbI3", "space_group": "R-3", "property": "surface energy and band edges", "of": {"face": "(0 0 0 1)", "termination": "3 I, with 2 Sb at 1.78 Å beneath it as cut"}, "method": {"name": "r²SCAN+rVV10 on a slab, with HSE06 for the band edges that are marked so", "program": "dft", "known_error": "In our tests on ten faces, ionisation energies were on average 0.4 eV off in HSE06 and 0.8 in r²SCAN, and up to 1.1 and 1.7 too low (MgO), and seven faces' affinities 0.3 and 0.4 eV off on average, and up to 0.9 and 1.2; the surface energy is untested."}, "notes": ["Layers, chains or molecules can stay where the learned potential left them, with forces under the limit, so the outer atoms' moves are unsure.", "The cut breaks no bond between nearest neighbours.", "The slab is bare and stoichiometric. A learned potential (PET-OMat) chose its cut and starting positions, from which r²SCAN+rVV10 relaxed it, with its middle held. A reconstruction may have been missed.", "The remaining notes are on the crystal's structure and ground state.", "The gap of a halide in r²SCAN+rVV10 is typically 25 to 35% too narrow, by our tests.", "With spin–orbit coupling a gap in r²SCAN+rVV10 is usually too narrow, so it needn't be nearer the real one than the gap without."], "values": {"surface_energy_J_per_m2": 0.11, "cleavage_energy_meV_per_A2": 13.5, "ionisation_energy_eV": 6.16, "electron_affinity_eV": 3.91, "ionisation_energy_hse06_eV": 6.39, "electron_affinity_hse06_eV": 3.78, "gap_at_face_eV": 2.25, "tensile_surface_stress_averaged_over_directions_N_per_m": 0.0, "outer_atoms_move_out_from_slab_middle_A": {"I": 0.01}}, "structure": {"cell": {"a": 7.424, "c": 20.703}, "sites": [["Sb", "6c", 0, 0, 0.1683], ["I", "18f", 0.0058, 0.3366, 0.919]], "relaxed_in": "r²SCAN+rVV10", "starting_structure": "a measured one from the Crystallography Open Database", "slab": {"atoms": 24, "thickness_A": 20.7, "surface_cell": {"a": 7.42, "b": 7.42, "gamma": 120.0}}}, "ground_state": {"method": "r²SCAN+rVV10", "program": "dft", "energy_above_hull_meV_per_atom": 0, "magnetic_order": "none"}, "notes_on_the_results": {"notes": ["The values leave out spin–orbit coupling, which takes the crystal's gap from 2.25 to 1.84 eV, and can move both band edges."]}, "run_times": {"this_property": ["The learned potential PET-OMat, first guess at the structure, which DFT may not use (8 atoms): 10 s on 4 vCPUs (AMD EPYC).", "The learned potential PET-OMat, screening and relaxations of candidate slabs, 3 runs (at most 128 atoms): from 29 s (1 face) to 2.2 min (14 faces) on 16 vCPUs, summing to 3.3 min.", "r²SCAN+rVV10 relaxation in a fixed cell, 10 runs (cell with vacuum): from 11 s (16 atoms, 9 k-points, 4 steps) to 72 s (40 atoms, 6 k-points, 9 steps) on 16 vCPUs (AMD EPYC), summing to 5.8 min.", "r²SCAN+rVV10 single point, 7 runs: from 12 s (16 atoms, 4 k-points, cell with vacuum) to 29 s (24 atoms, 4 k-points, cell with vacuum) on 4 vCPUs (AMD EPYC), summing to 2.4 min.", "r²SCAN+rVV10 single point, 11 runs (cell with vacuum): from 11 s (24 atoms, 4 k-points) to 33 s (40 atoms, 6 k-points) on 16 vCPUs (AMD EPYC), summing to 3.5 min.", "r²SCAN+rVV10 single point with band energies, 5 runs (cell with vacuum): from 17 s (24 atoms, 9 k-points, bands at 8 k-points) to 77 s (40 atoms, 6 k-points, bands at 17 k-points) on 16 vCPUs (AMD EPYC), summing to 4.1 min.", "r²SCAN+rVV10 single point with band energies, 2 runs (8 atoms, bands at 1 k-point): 7 s (3×3×3 k-mesh) and 8 s (25 k-points) on 4 vCPUs (AMD EPYC).", "HSE06 single point with band energies (8 atoms, 3×3×3 k-mesh, bands at 6 k-points): 26 s on 16 vCPUs (AMD EPYC).", "HSE06 single point, 5 runs (4 k-points, cell with vacuum): from 18 s (16 atoms) to 97 s (24 atoms) on 16 vCPUs (AMD EPYC), summing to 5.2 min.", "Together these used 6.1 vCPU-hours.", "These runs were for 5 cuts of its faces together."]}}